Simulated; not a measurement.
{"step": "SiN(C(CH3)(NCH3))(CH3)* → Me-amd* + Si*", "abbreviations": {"Me-amd": "N,N'-dimethylacetamidinate, C4H9N2"}, "face": "Ir(111)", "about": "Part of a network of reactions for the thermal atomic layer deposition of Ir on itself. The slab was cut from the crystal at rev-vdW-DF2's lattice (a = 3.859 Å), and is 11.1 Å thick, with its lowest 67% of atoms held. In rev-vdW-DF2's tests of this slab with Cl, CO and an adatom, a finer k-mesh than the energies' moved an energy of adsorption by up to 0.02 eV (1.0%), a wider cell (where the site was the same) by 0.05 eV (2.3%), and more held layers by 0.06 eV (2.9%), where the percentages are of those energies' mean size.", "method": "Plane-wave PAW DFT in our DFT code. rev-vdW-DF2 made the structures and vibrations, from starts that learned potentials proposed, and r²SCAN+rVV10, optB88-vdW and RPBE are single points on those structures. optB88-vdW is close kin to rev-vdW-DF2, so their agreement shows little, and RPBE has no dispersion, so it binds large fragments too weakly. A star marks what is adsorbed. Each fragment is alone in its cell on a clean face, where a film that grows is crowded and rough. Energies are electronic, with no zero-point energy unless they say so. The slab is Ir96, with its lowest 64 atoms held, in a cell of 1.03 nm² by 30 Å, with a dipole correction. Its k-mesh is 2×2 shifted for structures and 3×3 shifted for energies, which are extrapolated from a Gaussian smearing of 0.2 eV. Each energy had a search for lower electronic states. rev-vdW-DF2's also tested for a magnet, and the other methods have spin only where it found one. Wavenumbers are with the slab held still, so by the reduced mass the stretch of a bond to one of its atoms is too low, by up to about half where that atom is much the lighter. Reactants and products are each at their lowest found, and apart, from runs that aren't among those timed here. Atoms count as bonded within 1.22 times the sum of their covalent radii plus 0.1 Å, and hollows of different stacking aren't told apart.", "search": "The learned potential PET-MAD began 18 scans and 40 guesses with the bonds half made, and refined the lowest, which it also tried at 24 other places. Another learned potential climbed from 32 copies of the lowest tops. DFT tried 2 of the lowest paths, and a lower one may exist. Moves between sites and conformers are taken to be faster than the step. One calculator jumped between all these structures, which is the likely cause of any warning on its trajectory's energy.", "known_errors": ["Against 15 barriers of small molecules on Ru, Rh, Ir and NiAl, derived from measurements (three are those of functionals that match molecular beams, one of them RPBE), the mean absolute error was 0.41 eV (46% of the mean size) in rev-vdW-DF2, 0.50 (55%) in r²SCAN+rVV10, 0.35 (39%) in optB88-vdW and 0.16 (18%) in RPBE. On average rev-vdW-DF2 put the 7 from the gas 0.56 eV (77%) too low, the 5 splittings on the surface 0.29 eV (31%) too low and the 3 recombinations 0.28 eV (22%) too high. In rev-vdW-DF2, 29 differences between them of over 0.2 eV (0.87 on average) were 58% off, and 86% had the right sign. So rev-vdW-DF2 missed our pass mark (0.2 eV and 25%, with differences under 50% off and 85% right in sign). RPBE met it. Trends between faces are barely tested. No measured case had a halogen, a precursor or a large ligand, or was on Mo or a silicide.", "A random 162 steps were searched again on PET-MAD alone, about three times as hard and from another seed. In rev-vdW-DF2 its top was over 0.1 eV lower (about 14% of a typical barrier) in 24, and that much higher in 11. Only 10 of the lower ones were converged saddles that lead to the products, and those were at most 0.5 eV lower.", "As a test of the program alone, VASP made r²SCAN+rVV10 single points on the same structures for 1099 steps of smaller fragments without spin. Its barriers differed from our DFT code's by a mean 0.004 eV (0.6% of their mean size), and by at most 0.03."], "outcome": "The top is a saddle that was converged on DFT's forces, with a negative curvature along its mode. DFT relaxations from its two sides gave the structures before and after it. Those could stop at 0.05 eV/Å, so either may be a shelf and no true minimum.", "top_above_the_reactants_eV": {"rev-vdW-DF2": 0.1, "r²SCAN+rVV10": 0.25, "optB88-vdW": 0.12, "RPBE": 0.51, "range": "0.41 eV, 167% of their mean size (0.15 eV without RPBE)"}, "reaction_energy_eV": {"rev-vdW-DF2": -0.35, "r²SCAN+rVV10": -0.3, "optB88-vdW": -0.33, "RPBE": -0.04, "range": "0.31 eV, 122% of their mean size (0.05 eV without RPBE)", "signs": "agree"}, "rates": {"about": "By transition-state theory, at kT/h over the highest in free energy of the top and the two sides, with no tunnelling, diffusion or count of equivalent paths. Where two fragments meet, a constant is per site, and is to be multiplied by both coverages. The adsorbate's atoms vibrate harmonically on a rigid slab, with imaginary modes and those under 50 cm⁻¹ raised to that, which understates the entropy of what is loosely bound.", "°C": [200, 300, 400], "forward": {"rev-vdW-DF2_zero_point_change_to_the_top_eV": -0.03, "rev-vdW-DF2_prefactor_over_the_top_at_300_°C_per_s": "2.8e+12", "log10_rate_constant_per_s": {"rev-vdW-DF2": [11.6, 11.8, 11.9], "r²SCAN+rVV10": [10.1, 10.5, 10.8], "optB88-vdW": [11.5, 11.7, 11.8], "RPBE": [7.3, 8.2, 8.9], "range": [4.3, 3.6, 3.0], "range_without_RPBE": [1.5, 1.3, 1.1]}}, "backward": {"rev-vdW-DF2_zero_point_change_to_the_top_eV": -0.01, "rev-vdW-DF2_prefactor_over_the_top_at_300_°C_per_s": "2.4e+12", "log10_rate_constant_per_s": {"rev-vdW-DF2": [7.6, 8.5, 9.1], "r²SCAN+rVV10": [6.6, 7.6, 8.3], "optB88-vdW": [7.7, 8.5, 9.1], "RPBE": [6.5, 7.6, 8.3], "range": [1.2, 0.9, 0.8], "range_without_RPBE": [1.1, 0.9, 0.8]}}}, "in_rev-vdW-DF2": {"apart": {"SiN(C(CH3)(NCH3))(CH3)*": "N to 1 Ir; Si to 3 Ir", "Me-amd*": "N to 1 Ir (×2)", "Si*": "Si to 3 Ir"}, "along_the_path": {"before": {"eV_against_the_top_on_the_structures_mesh": -0.05, "parting_N11–Si16_Å": 2.02, "bonded": "N to 1 Ir (×2); Si to 3 Ir"}, "top": {"eV_against_the_top_on_the_structures_mesh": 0.0, "parting_N11–Si16_Å": 2.43, "bonded": "N to 1 Ir (×2); Si to 3 Ir"}, "after": {"eV_against_the_top_on_the_structures_mesh": -0.33, "parting_N11–Si16_Å": 3.36, "bonded": "N to 1 Ir (×2); Si to 3 Ir"}}, "at_the_top": {"bonds_to_the_slab_Å": {"N5–Ir(s)": [2.08], "N11–Ir(s)": [2.1], "Si16–Ir(s)": [2.33, 2.33, 3.0]}, "own_bonds_Å": {"C1–N5": 1.47, "N5–C6": 1.32, "C6–C7": 1.51, "C6–N11": 1.37, "N11–C12": 1.47}, "bader_charge_e": 0.71, "bader_charges_e": {"C1": 0.31, "N5": -1.06, "C6": 0.99, "C7": 0.02, "N11": -1.07, "C12": 0.3, "Si16": 0.96}, "work_function_eV": {"clean": 5.75, "with_it": 4.12}, "d_band_centre_of_the_bonded_atoms_when_clean_eV": -2.13, "largest_move_of_a_slab_atom_Å": 0.11, "wavenumbers_cm-1": "123i 60 81 113 120 147 194 227 248 268 276 286 319 349 401 473 521 543 624 811 957 1001 1015 1073 1079 1100 1123 1129 1311 1354 1370 1391 1403 1416 1418 1426 1440 1466 1502 2897 2910 2951 2958 2967 2995 3000 3028 3079", "structure_Å": "C1 0.00 0.00 2.94; H2 -0.34 0.35 3.92; H3 -0.88 -0.36 2.39; H4 0.69 -0.85 3.06; N5 0.62 1.08 2.16; C6 1.35 1.98 2.81; C7 1.74 1.76 4.25; H8 2.78 2.05 4.40; H9 1.64 0.71 4.53; H10 1.12 2.36 4.93; N11 1.74 3.14 2.20; C12 2.66 4.02 2.94; H13 3.69 3.62 2.93; H14 2.68 5.00 2.45; H15 2.32 4.17 3.98; Si16 -0.26 4.48 1.90; Ir(s) 0.47 0.93 0.10; Ir(s) 1.85 3.28 0.11; Ir(s) -0.99 3.27 0.05; Ir(s) -2.28 5.67 0.03; Ir(s) 0.47 5.73 0.07"}}, "run_times": ["a search for a fragment's poses with the learned potential PET-MAD (112 atoms): 930 s on 16 vCPUs (AMD EPYC).", "a search for a step's saddles with the learned potential PET-MAD (112 atoms): 2,390 s on 16 vCPUs (AMD EPYC).", "rev-vdW-DF2 search for a saddle and its ends in our DFT code, with the learned potential PET-MAD choosing the steps (112 atoms): 3,516 s on 16 vCPUs (Intel Xeon).", "rev-vdW-DF2 relaxation of a slab in our DFT code (96 atoms): 58 s on 16 vCPUs (AMD EPYC).", "rev-vdW-DF2 single point on a slab in our DFT code, with a search for lower electronic states, 3 runs (96 to 112 atoms): 37 to 497 s each on 16 vCPUs (AMD EPYC).", "r²SCAN+rVV10 single point on a slab in our DFT code, with a search for lower electronic states, 2 runs (96 to 112 atoms): 276 to 729 s each on 16 vCPUs (AMD EPYC, Intel Xeon).", "optB88-vdW single point on a slab in our DFT code, with a search for lower electronic states, 2 runs (96 to 112 atoms): 70 to 91 s each on 16 vCPUs (AMD EPYC).", "RPBE single point on a slab in our DFT code, with a search for lower electronic states, 2 runs (96 to 112 atoms): 52 to 64 s each on 16 vCPUs (AMD EPYC).", "searches for saddles and their ends with a learned potential, and not DFT (112 atoms): 18 s on one shared H100.", "rev-vdW-DF2 force constants of an adsorbate by finite differences in our DFT code, 3 runs (112 atoms): 1,260 to 4,023 s each on 16 vCPUs (Intel Xeon)."]}